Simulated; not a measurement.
{"formula": "W6PCl17", "space_group": "C2", "property": "infrared spectrum", "method": {"name": "r²SCAN+U+rVV10 (U = 3 eV on W), from the harmonic vibrations at Γ and the Born charges, with those charges from Berry phases, and with the electronic permittivity in PBEsol+U (U = 6.2 eV on W)", "program": "dft", "known_error": "In our tests of r²SCAN on 200 measured infrared and Raman lines of 41 crystals, half of the frequencies were within 1.6% and nine in ten within 7%, soft ones worst, but no intensity was compared with a measurement; none of those tests was on a magnet."}, "notes": ["By symmetry, the optical modes are 33A + 36B, seen in both Raman and infrared spectra.", "Only a few kinds of bond are examined in naming a mode's motion, so it may also stretch others.", "The magnetic order has less symmetry than the atoms, and the modes are averaged over its domains, so any splitting that it causes is left out.", "The lines are at their harmonic, transverse frequencies. Stability away from Γ wasn't calculated. Intensities are areas, averaged over directions and for a mole of the formula as it's written. A relative one has the largest as 100. Brackets give the direction of the field that is absorbed. Only the main shares of the kinetic energy are given.", "The values leave out spin–orbit coupling.", "The remaining notes are on the crystal's structure and ground state.", "The crystal's structure is within 0.1 Å of space group Imm2.", "The magnetic orders were compared without spin–orbit coupling, which is strong on W, and can change which is lowest.", "r²SCAN+U+rVV10 can choose the wrong magnetic order, or give one to a crystal that really has none.", "With a U, an order of the d orbitals can distort a crystal far more than it really does."], "caution": "Some of these results are doubtful; see the notes after them.", "values": {"infrared_active_lines": 69, "strongest_line_cm-1": 332, "its_intensity_km_per_mol": 582, "total_intensity_km_per_mol": 2750, "highest_polar_longitudinal_frequency_cm-1": 401, "lines": [{"frequency_cm-1": 40, "symmetry": "B (⊥ b)", "relative_intensity": 0, "raman_active": true, "kinetic_energy": "W 52%, Cl 48%"}, {"frequency_cm-1": 48, "symmetry": "B (⊥ b)", "relative_intensity": 0, "raman_active": true, "kinetic_energy": "W 55%, Cl 44%"}, {"frequency_cm-1": 57, "symmetry": "A (∥ b)", "relative_intensity": 0, "raman_active": true, "kinetic_energy": "W 63%, Cl 37%"}, {"frequency_cm-1": 64, "symmetry": "B (⊥ b)", "relative_intensity": 0, "raman_active": true, "kinetic_energy": "W 72%, Cl 27%"}, {"frequency_cm-1": 67, "symmetry": "A (∥ b)", "relative_intensity": 0, "raman_active": true, "kinetic_energy": "Cl 68%, W 32%"}, {"frequency_cm-1": 72, "symmetry": "A (∥ b)", "relative_intensity": 0, "raman_active": true, "kinetic_energy": "W 67%, Cl 33%"}, {"frequency_cm-1": 72, "symmetry": "B (⊥ b)", "relative_intensity": 0, "raman_active": true, "kinetic_energy": "Cl 73%, W 26%"}, {"frequency_cm-1": 77, "symmetry": "A (∥ b)", "relative_intensity": 0, "raman_active": true, "kinetic_energy": "Cl 63%, W 37%"}, {"frequency_cm-1": 79, "symmetry": "B (⊥ b)", "relative_intensity": 3, "raman_active": true, "kinetic_energy": "Cl 55%, W 44%"}, {"frequency_cm-1": 86, "symmetry": "A (∥ b)", "relative_intensity": 0, "raman_active": true, "kinetic_energy": "W 72%, Cl 28%"}, {"frequency_cm-1": 91, "symmetry": "A (∥ b)", "relative_intensity": 0, "raman_active": true, "kinetic_energy": "Cl 55%, W 45%"}, {"frequency_cm-1": 95, "symmetry": "A (∥ b)", "relative_intensity": 0, "raman_active": true, "kinetic_energy": "W 56%, Cl 43%"}, {"frequency_cm-1": 96, "symmetry": "B (⊥ b)", "relative_intensity": 0, "raman_active": true, "kinetic_energy": "W 49%, Cl 49%"}, {"frequency_cm-1": 101, "symmetry": "B (⊥ b)", "relative_intensity": 1, "raman_active": true, "kinetic_energy": "W 69%, Cl 31%"}, {"frequency_cm-1": 103, "symmetry": "B (⊥ b)", "relative_intensity": 0, "raman_active": true, "kinetic_energy": "Cl 93%"}, {"frequency_cm-1": 104, "symmetry": "A (∥ b)", "relative_intensity": 0, "raman_active": true, "kinetic_energy": "Cl 94%"}, {"frequency_cm-1": 104, "symmetry": "A (∥ b)", "relative_intensity": 0, "raman_active": true, "kinetic_energy": "W 66%, Cl 33%"}, {"frequency_cm-1": 115, "symmetry": "B (⊥ b)", "relative_intensity": 2, "raman_active": true, "kinetic_energy": "Cl 65%, W 35%"}, {"frequency_cm-1": 118, "symmetry": "A (∥ b)", "relative_intensity": 1, "raman_active": true, "kinetic_energy": "W 77%, Cl 23%"}, {"frequency_cm-1": 120, "symmetry": "B (⊥ b)", "relative_intensity": 1, "raman_active": true, "kinetic_energy": "Cl 55%, W 44%"}, {"frequency_cm-1": 122, "symmetry": "B (⊥ b)", "relative_intensity": 0, "raman_active": true, "kinetic_energy": "Cl 67%, W 33%"}, {"frequency_cm-1": 135, "symmetry": "A (∥ b)", "relative_intensity": 0, "raman_active": true, "kinetic_energy": "Cl 57%, W 43%"}, {"frequency_cm-1": 135, "symmetry": "B (⊥ b)", "relative_intensity": 0, "raman_active": true, "kinetic_energy": "Cl 71%, W 29%"}, {"frequency_cm-1": 137, "symmetry": "A (∥ b)", "relative_intensity": 0, "raman_active": true, "kinetic_energy": "Cl 62%, W 38%"}, {"frequency_cm-1": 137, "symmetry": "B (⊥ b)", "relative_intensity": 2, "raman_active": true, "kinetic_energy": "Cl 76%, W 24%"}, {"frequency_cm-1": 142, "symmetry": "B (⊥ b)", "relative_intensity": 0, "raman_active": true, "kinetic_energy": "Cl 95%"}, {"frequency_cm-1": 143, "symmetry": "A (∥ b)", "relative_intensity": 0, "raman_active": true, "kinetic_energy": "Cl 71%, W 29%"}, {"frequency_cm-1": 154, "symmetry": "B (⊥ b)", "relative_intensity": 0, "raman_active": true, "kinetic_energy": "Cl 87%"}, {"frequency_cm-1": 157, "symmetry": "A (∥ b)", "relative_intensity": 0, "raman_active": true, "kinetic_energy": "Cl 84%, W 16%"}, {"frequency_cm-1": 158, "symmetry": "B (⊥ b)", "relative_intensity": 0, "raman_active": true, "kinetic_energy": "Cl 79%, W 20%"}, {"frequency_cm-1": 161, "symmetry": "A (∥ b)", "relative_intensity": 0, "raman_active": true, "kinetic_energy": "Cl 85%"}, {"frequency_cm-1": 161, "symmetry": "B (⊥ b)", "relative_intensity": 0, "raman_active": true, "kinetic_energy": "Cl 88%"}, {"frequency_cm-1": 165, "symmetry": "A (∥ b)", "relative_intensity": 0, "raman_active": true, "kinetic_energy": "Cl 97%"}, {"frequency_cm-1": 170, "symmetry": "A (∥ b)", "relative_intensity": 0, "raman_active": true, "kinetic_energy": "Cl 92%"}, {"frequency_cm-1": 171, "symmetry": "B (⊥ b)", "relative_intensity": 3, "raman_active": true, "kinetic_energy": "Cl 92%"}, {"frequency_cm-1": 180, "symmetry": "B (⊥ b)", "relative_intensity": 0, "raman_active": true, "kinetic_energy": "Cl 97%"}, {"frequency_cm-1": 223, "symmetry": "A (∥ b)", "relative_intensity": 0, "raman_active": true, "kinetic_energy": "Cl 94%", "motion": "stretches W–Cl"}, {"frequency_cm-1": 227, "symmetry": "B (⊥ b)", "relative_intensity": 26, "raman_active": true, "kinetic_energy": "Cl 92%", "motion": "stretches W–Cl"}, {"frequency_cm-1": 230, "symmetry": "B (⊥ b)", "relative_intensity": 13, "raman_active": true, "kinetic_energy": "Cl 80%, W 20%", "motion": "stretches W–Cl"}, {"frequency_cm-1": 242, "symmetry": "A (∥ b)", "relative_intensity": 0, "raman_active": true, "kinetic_energy": "Cl 91%", "motion": "stretches W–Cl"}, {"frequency_cm-1": 244, "symmetry": "B (⊥ b)", "relative_intensity": 1, "raman_active": true, "kinetic_energy": "Cl 93%", "motion": "stretches W–Cl"}, {"frequency_cm-1": 248, "symmetry": "A (∥ b)", "relative_intensity": 5, "raman_active": true, "kinetic_energy": "Cl 90%", "motion": "stretches W–Cl"}, {"frequency_cm-1": 252, "symmetry": "A (∥ b)", "relative_intensity": 16, "raman_active": true, "kinetic_energy": "Cl 85%", "motion": "stretches W–Cl"}, {"frequency_cm-1": 254, "symmetry": "B (⊥ b)", "relative_intensity": 0, "raman_active": true, "kinetic_energy": "Cl 93%", "motion": "stretches W–Cl"}, {"frequency_cm-1": 264, "symmetry": "B (⊥ b)", "relative_intensity": 18, "raman_active": true, "kinetic_energy": "Cl 83%, W 16%", "motion": "stretches W–Cl"}, {"frequency_cm-1": 268, "symmetry": "B (⊥ b)", "relative_intensity": 21, "raman_active": true, "kinetic_energy": "Cl 86%", "motion": "stretches W–Cl"}, {"frequency_cm-1": 273, "symmetry": "A (∥ b)", "relative_intensity": 0, "raman_active": true, "kinetic_energy": "Cl 90%", "motion": "stretches W–Cl"}, {"frequency_cm-1": 276, "symmetry": "A (∥ b)", "relative_intensity": 0, "raman_active": true, "kinetic_energy": "Cl 93%", "motion": "stretches W–Cl"}, {"frequency_cm-1": 285, "symmetry": "B (⊥ b)", "relative_intensity": 7, "raman_active": true, "kinetic_energy": "Cl 89%", "motion": "stretches W–Cl"}, {"frequency_cm-1": 289, "symmetry": "B (⊥ b)", "relative_intensity": 21, "raman_active": true, "kinetic_energy": "Cl 93%", "motion": "stretches W–Cl"}, {"frequency_cm-1": 289, "symmetry": "A (∥ b)", "relative_intensity": 0, "raman_active": true, "kinetic_energy": "Cl 93%", "motion": "stretches W–Cl"}, {"frequency_cm-1": 299, "symmetry": "B (⊥ b)", "relative_intensity": 14, "raman_active": true, "kinetic_energy": "P 75%, Cl 19%"}, {"frequency_cm-1": 307, "symmetry": "B (⊥ b)", "relative_intensity": 2, "raman_active": true, "kinetic_energy": "Cl 93%", "motion": "stretches W–Cl"}, {"frequency_cm-1": 315, "symmetry": "A (∥ b)", "relative_intensity": 0, "raman_active": true, "kinetic_energy": "Cl 91%", "motion": "stretches W–Cl"}, {"frequency_cm-1": 318, "symmetry": "A (∥ b)", "relative_intensity": 1, "raman_active": true, "kinetic_energy": "Cl 92%", "motion": "stretches W–Cl"}, {"frequency_cm-1": 320, "symmetry": "A (∥ b)", "relative_intensity": 0, "raman_active": true, "kinetic_energy": "Cl 83%, W 17%", "motion": "stretches W–Cl"}, {"frequency_cm-1": 323, "symmetry": "B (⊥ b)", "relative_intensity": 0, "raman_active": true, "kinetic_energy": "Cl 93%", "motion": "stretches W–Cl"}, {"frequency_cm-1": 325, "symmetry": "B (⊥ b)", "relative_intensity": 53, "raman_active": true, "kinetic_energy": "Cl 79%, W 20%", "motion": "stretches W–Cl"}, {"frequency_cm-1": 327, "symmetry": "A (∥ b)", "relative_intensity": 0, "raman_active": true, "kinetic_energy": "Cl 89%", "motion": "stretches W–Cl"}, {"frequency_cm-1": 327, "symmetry": "B (⊥ b)", "relative_intensity": 0, "raman_active": true, "kinetic_energy": "Cl 92%", "motion": "stretches W–Cl"}, {"frequency_cm-1": 331, "symmetry": "A (∥ b)", "relative_intensity": 12, "raman_active": true, "kinetic_energy": "Cl 83%, W 16%", "motion": "stretches W–Cl"}, {"frequency_cm-1": 332, "symmetry": "B (⊥ b)", "relative_intensity": 100, "raman_active": true, "kinetic_energy": "Cl 83%", "motion": "stretches W–Cl"}, {"frequency_cm-1": 333, "symmetry": "A (∥ b)", "relative_intensity": 61, "raman_active": true, "kinetic_energy": "Cl 87%", "motion": "stretches W–Cl"}, {"frequency_cm-1": 335, "symmetry": "B (⊥ b)", "relative_intensity": 4, "raman_active": true, "kinetic_energy": "Cl 83%, W 17%", "motion": "stretches W–Cl"}, {"frequency_cm-1": 339, "symmetry": "A (∥ b)", "relative_intensity": 2, "raman_active": true, "kinetic_energy": "Cl 88%", "motion": "stretches W–Cl"}, {"frequency_cm-1": 347, "symmetry": "B (⊥ b)", "relative_intensity": 62, "raman_active": true, "kinetic_energy": "Cl 87%", "motion": "stretches W–Cl"}, {"frequency_cm-1": 360, "symmetry": "A (∥ b)", "relative_intensity": 6, "raman_active": true, "kinetic_energy": "Cl 87%", "motion": "stretches W–Cl"}, {"frequency_cm-1": 401, "symmetry": "A (∥ b)", "relative_intensity": 1, "raman_active": true, "kinetic_energy": "P 93%"}, {"frequency_cm-1": 401, "symmetry": "B (⊥ b)", "relative_intensity": 1, "raman_active": true, "kinetic_energy": "P 94%"}]}, "structure": {"cell": {"a": 17.694, "b": 9.91, "c": 7.013, "beta": 113.08}, "sites": [["W", "4c", 0.0003, 0, 0.2308], ["W", "4c", 0.0871, 0.4127, 0.088], ["W", "4c", 0.1509, 0.1382, 0.1486], ["P", "2a", 0, 0.1921, 0], ["Cl", "2a", 0, 0.816, 0], ["Cl", "2b", 0, 0.1617, 0.5], ["Cl", "2b", 0, 0.8321, 0.5], ["Cl", "4c", 0.0005, 0.5162, 0.7531], ["Cl", "4c", 0.1477, 0.9683, 0.3961], ["Cl", "4c", 0.1479, 0.9699, 0.8978], ["Cl", "4c", 0.1682, 0.3054, 0.42], ["Cl", "4c", 0.1684, 0.3078, 0.9147], ["Cl", "4c", 0.1726, 0.6023, 0.1712], ["Cl", "4c", 0.2075, 0.6198, 0.7059]], "relaxed_in": "r²SCAN+U+rVV10 (U = 3 eV on W)", "starting_structure": "a calculated one from the Materials Project"}, "ground_state": {"method": "r²SCAN+U+rVV10", "program": "dft", "energy_above_hull_meV_per_atom": 137, "magnetic_order": "antiferromagnetic"}, "notes_on_the_results": {"notes": ["HSE06 gave no electronic permittivity. One of its runs stopped before its end. So PBEsol stood in for HSE06, with a U of 6.2 eV on W. In our tests PBEsol+U's value was 8 to 34% above HSE06's in seven magnets, and 81% in one with a narrow gap, so it doesn't compare well with another crystal's in HSE06.", "The Born charges, as means over directions and each element's atoms, are 2.12 for W, 0.86 for P and −0.80 for Cl. A line's dipole needn't follow from the mean Born charges, since their principal values run from 0.14 to 4.53 for W, from 0.22 to 1.31 for P and from −3.29 to 0.24 for Cl.", "The remaining notes are on the crystal's structure and ground state.", "The crystal's relaxation began in space group Imm2 with 24 atoms in the primitive cell, and didn't keep that symmetry.", "The lowest calculated mixture of competing phases rests on the fitted energy of W, with which that metal's compounds are usually off by 0.1 eV for each of its atoms, and seldom by over 0.3. Alloys and other metal-rich compounds of W are left out in r²SCAN+U+rVV10, and one of them might lower the mixture.", "A U works against bonds between atoms of Mo or W, and favours moments in their place. In this crystal, atoms of Mo or W have moments, and their polyhedra share edges or faces. Not all such neighbours really bond. But if these do, their moments, their couplings and the gap may be false, and a form with shorter bonds may be more stable.", "The gap in r²SCAN+U+rVV10 may be too narrow, but a U on Mo or W can also open a gap in a crystal that is really a metal."]}, "run_times": {"this_property": ["r²SCAN+U+rVV10 finite-difference Γ-point phonons with their ground state (48 atoms, 24 k-points, spin-polarised): 87 min on 16 vCPUs (AMD EPYC).", "r²SCAN+U+rVV10 single point with Berry-phase polarisation, 145 runs (48 atoms, 48 k-points, spin-polarised): 93 s to 3.5 min each on 16 vCPUs (AMD EPYC), summing to 6.3 h.", "HSE06 single point, unfinished (48 atoms, 12 k-points, spin-polarised): 20 h on 16 vCPUs (AMD EPYC).", "PBEsol+U single point, 3 runs (48 atoms, spin-polarised): from 22 s (12 k-points) to 57 s (48 k-points) on 16 vCPUs (AMD EPYC), summing to 1.7 min.", "PBEsol+U search for the lowest filling of the orbitals (48 atoms, 4 k-points, spin-polarised, light settings): 2.1 min on 16 vCPUs (AMD EPYC).", "PBEsol+U single point with band energies, 2 runs (48 atoms, 48 k-points, spin-polarised): 2.0 min (bands at 37 k-points) and 3.2 min (bands at 91 k-points) on 16 vCPUs (AMD EPYC).", "PBEsol+U DFPT permittivity and Born charges with their ground state (48 atoms, 24 k-points, further k-points of its own for the field's response, spin-polarised): 7.7 min on 16 vCPUs (AMD EPYC).", "Together these used 448 vCPU-hours."]}}